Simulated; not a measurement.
{"formula": "Tb3GaO6", "space_group": "Cmc2_1", "property": "surface energy and band edges", "of": {"face": "(0 1 0)", "termination": "2 O, with O at 0.52 Å beneath it as cut"}, "method": {"name": "r²SCAN on a slab, with HSE06 for the band edges that are marked so", "program": "our DFT code", "known_error": "In our tests on ten faces, ionisation energies were on average 0.4 eV off in HSE06 and 0.8 in r²SCAN, and up to 1.1 and 1.7 too low (MgO), and seven faces' affinities 0.3 and 0.4 eV off on average, and up to 0.9 and 1.2; the surface energy is untested."}, "notes": ["The band edges are the crystal's own, and leave out the face's states in the gap.", "The cut isn't flat, but goes round some atoms.", "The cut breaks 20.7 Tb–O (2.28 to 2.44 Å) bonds per nm², for the two new faces together.", "The band edges leave out the 4f levels of Tb, which may really lie in the gap and set the ionisation energy or the affinity.", "The slab is bare and stoichiometric. A learned potential (PET-OMat) chose its cut and starting positions, from which r²SCAN relaxed it, with its middle held. A reconstruction may have been missed.", "The remaining notes are on the crystal's structure and ground state.", "Tb is calculated as trivalent, with its 4f electrons held in the core, so their moment and levels are left out. Its PAW file is pslibrary's, regenerated with an added f projector that was set by agreement with VASP.", "Tb's filled 4f level can really lie above the anions' bands, and narrow the gap greatly.", "The gap in r²SCAN is usually too narrow, unless a real 4f level lies inside it."], "caution": "Some of these results are doubtful; see the notes after them.", "structure": {"cell": {"a": 8.885, "b": 11.135, "c": 5.429}, "sites": [["Tb", "4a", 0, 0.1026, 0], ["Tb", "8b", 0.1929, 0.3946, 0.0473], ["Ga", "4a", 0, 0.3071, 0.5786], ["O", "4a", 0, 0.2841, 0.2439], ["O", "4a", 0, 0.4606, 0.7187], ["O", "8b", 0.1573, 0.237, 0.7549], ["O", "8b", 0.1601, 0.0158, 0.2747]], "relaxed_in": "r²SCAN", "starting_structure": "a measured one from the Crystallography Open Database", "slab": {"atoms": 60, "thickness_A": 16.7, "surface_cell": {"a": 5.43, "b": 8.88, "gamma": 90.0}}}, "values": {"surface_energy_J_per_m2": 1.88, "ionisation_energy_eV": 7.03, "electron_affinity_eV": 2.72, "ionisation_energy_hse06_eV": 7.73, "electron_affinity_hse06_eV": 2.41, "gap_at_face_eV": 3.02, "filled_surface_states_above_valence_top_eV": 0.68, "empty_surface_states_below_conduction_bottom_eV": 0.61, "tensile_surface_stress_averaged_over_directions_N_per_m": 1.4, "outer_atoms_move_out_from_slab_middle_A": {"O": -0.43}}, "ground_state": {"method": "r²SCAN", "program": "our DFT code", "energy_above_hull_meV_per_atom": 0, "magnetic_order_without_4f_moments": "none"}, "notes_on_the_results": {"notes": ["Another cut of this face, which the learned potential puts about as low or lower, wasn't calculated to the end or failed a check."]}, "run_times": {"this_property": ["The learned potential PET-OMat, first guess at the structure, which DFT may not use (20 atoms): 9 s on 4 vCPUs (Intel Xeon).", "The learned potential PET-OMat, screening and relaxations of candidate slabs, 4 runs (at most 128 atoms): from 80 s (1 face) to 8.0 min (13 faces) on 16 vCPUs, summing to 17 min.", "Our DFT code, r²SCAN relaxation in a fixed cell (40 atoms, 9 k-points, cell with vacuum, 5 steps): 52 s on 4 vCPUs (Intel Xeon 6975P-C).", "Our DFT code, r²SCAN relaxation in a fixed cell, 7 runs (cell with vacuum): from 18 s (40 atoms, 6 k-points, 6 steps) to 18 min (200 atoms, 15 k-points, 6 steps) on 16 vCPUs, summing to 32 min.", "Our DFT code, r²SCAN single point, 9 runs: from 13 s (20 atoms, 60 k-points) to 69 s (40 atoms, 12 k-points, cell with vacuum) on 4 vCPUs, summing to 4.5 min.", "Our DFT code, r²SCAN single point, 14 runs: from 14 s (40 atoms, 36 k-points) to 16 min (200 atoms, 28 k-points, cell with vacuum) on 16 vCPUs (AMD EPYC), summing to 61 min.", "Our DFT code, r²SCAN single point with band energies, 3 runs (cell with vacuum): from 54 s (60 atoms, 12 k-points, bands at 22 k-points) to 20 min (200 atoms, 28 k-points, bands at 17 k-points) on 16 vCPUs (AMD EPYC), summing to 22 min.", "Our DFT code, r²SCAN single point with band energies (20 atoms, 36 k-points, bands at 1 k-point): 14 s on 4 vCPUs (AMD EPYC).", "Our DFT code, HSE06 single point with band energies (20 atoms, 36 k-points, bands at 1 k-point): 1.7 min on 16 vCPUs (AMD EPYC).", "Our DFT code, HSE06 single point, 2 runs (40 atoms, 6 k-points, cell with vacuum): 9.1 to 9.2 min each on 16 vCPUs.", "Our DFT code, HSE06 single point (120 atoms, 6 k-points, cell with vacuum): 4.5 h on 32 vCPUs (Intel Xeon).", "Together these used 185 vCPU-hours.", "These runs were for 6 cuts of its faces together."]}}